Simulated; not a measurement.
{"formula": "Ca3TiTa3N8", "space_group": "R-3m", "property": "Bader charges", "method": {"name": "r²SCAN, with Bader's analysis of the density", "program": "our DFT code", "known_error": "In our tests on over 100 crystals, our DFT code's and VASP's mean charges of an element differed by 0.01 e in the median, and by about 0.3 e at most, in perchlorates, where our DFT code's match a calculation with all the electrons."}, "notes": ["Sites are numbered by element in the order of the structure's list, and are given only where an element's atoms differ by 0.05 e or more.", "A Bader charge is not an oxidation state: in a salt it's usually smaller, and in an alloy it also counts how the atoms share the space.", "Our own script averages the atoms' charges, and gives any maximum of the density on a bond between two like atoms of a non-metal or metalloid to those atoms.", "Electrons between the atoms, as in an electride, count as an atom's unless the density has a maximum there.", "The values leave out spin–orbit coupling."], "values": {"mean_charges_e": {"Ca": 1.43, "Ti": 2.04, "Ta": 2.52, "N": -1.73}, "charges_of_unlike_sites_e": {"N1": -1.81, "N2": -1.71}, "mean_basin_volumes_Å3": {"Ca": 11.6, "Ti": 7.4, "Ta": 10.1, "N": 14.3}}, "structure": {"cell": {"a": 6.22, "c": 16.745}, "sites": [["Ca", "9d", 0.5, 0, 0.5], ["Ti", "3a", 0, 0, 0], ["Ta", "9e", 0.5, 0, 0], ["N", "6c", 0, 0, 0.2622], ["N", "18h", 0.1657, 0.8343, 0.0657]], "relaxed_in": "r²SCAN", "starting_structure": "a calculated one from the Alexandria database"}, "ground_state": {"method": "r²SCAN", "program": "our DFT code", "energy_above_hull_meV_per_atom": 41, "magnetic_order": "none"}, "run_times": {"this_property": ["Our DFT code, r²SCAN single point with Bader charges (15 atoms, 448 k-points): 31 s on 4 vCPUs (AMD EPYC)."]}}